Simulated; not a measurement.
{"formula": "Li4CuAl3O8", "space_group": "R-3m", "property": "refractive index and optical absorption", "method": {"name": "r²SCAN by independent particles, moved to HSE06's gap, without excitons, local fields, phonons or spin–orbit coupling", "program": "dft", "known_error": "We have no test on magnets, and in our tests on 54 other crystals with direct gaps over 1.2 eV, it missed the refractive index measured below the gap by 3% on average."}, "notes": ["The onsets share the error of HSE06's gap. In our tests on nine magnetic oxides of copper, HSE06's gap was always wider than the measured one, by 1.4 eV on average.", "The remaining notes are on the crystal's structure and ground state.", "r²SCAN can choose the wrong magnetic order, or give one to a crystal that really has none."], "caution": "Some of these results are doubtful; see the notes after them.", "structure": {"cell": {"a": 5.637, "c": 14.205}, "sites": [["Li", "3a", 0, 0, 0], ["Li", "9e", 0.5, 0, 0], ["Cu", "3b", 0, 0, 0.5], ["Al", "9d", 0.5, 0, 0.5], ["O", "6c", 0, 0, 0.239], ["O", "18h", 0.1612, 0.8388, 0.0937]], "relaxed_in": "r²SCAN", "starting_structure": "a calculated one, made by putting other elements into a structure from the Materials Project or the Crystallography Open Database and relaxing it with the learned potential PET-OMat"}, "values": {"refractive_index_at_long_wavelengths": 1.94, "electronic_permittivity": 3.75, "refractive_index_at_589_nm": 2.06, "refractive_index_at_589_nm_by_polarisation": {"across c": 2.15, "along c": 1.86}, "birefringence_at_long_wavelengths": 0.224, "birefringence_at_589_nm": 0.336, "abbe_number": 7.5, "onset_of_direct_absorption_at_1_per_μm_eV": 2.94, "onset_above_band_gap_eV": 0.28, "onset_of_direct_absorption_at_10_per_μm_eV": 3.03, "direct_absorption_at_589_nm_per_μm": 0, "efficiency_of_an_ideal_solar_cell_0.5_μm_thick_by_direct_absorption_percent": 5.2}, "ground_state": {"method": "r²SCAN", "program": "dft", "energy_above_hull_meV_per_atom": 9, "magnetic_order": "antiferromagnetic"}, "notes_on_the_results": {"notes": ["Every transition is moved up by 1.58 eV, which makes the least direct gap 2.76 eV, as in HSE06. The band gap in HSE06 is 2.66 eV, and without phonons nothing is absorbed between the two. The calculated cell, of 32 atoms, is nearly 8 copies of a smaller one, whose bands it folds together, so the least direct gap here may be an indirect gap of that smaller cell.", "The transition across r²SCAN's least direct gap is weak: its Kane energy 2|p|²/m is 0.01 eV, as a mean over polarisations (0.02 across c and 0.00 along c). No transition at that point up to 3.0 eV higher has a mean Kane energy of 1 eV.", "The polarisations' onsets lie close together: their spread, from where one reaches 1 per μm to where all do, is 0.08 eV.", "Up to 10 eV, the mean ε₂, smoothed by 0.1 eV, has peaks of 3.6 at 3.3 eV, 3.1 at 4.1 eV and 2.4 at 5.3 eV.", "Sunlight (AM1.5G) offers 4.4 mA/cm² above the band gap of 2.66 eV, of which a film 500 nm thick on a mirror, with no reflection at its front, absorbs 2.4 by direct transitions. With only the radiative loss of a perfect absorber with that gap, a film's efficiency would be 5.2%. That is as uncertain as the absorption near the edge.", "The shift exceeds the gap that it corrects, so the strength of the absorption near the edge is uncertain. Where that absorption is strong, the index is uncertain too, even at long wavelengths. In a magnet one shift for all transitions is crude, and those within an ion's own shell, which colour many such crystals, are missing.", "The order of its spins splits polarisations that the given structure makes alike, so the spread of the onsets is unsure, and the birefringence may owe something to that order.", "The remaining notes are on the crystal's structure and ground state.", "A non-collinear magnetic order, of which none was calculated, is likely to be lower.", "Without a U, the gap in r²SCAN of a compound with moments on an open d shell can be several times too narrow."]}, "run_times": {"this_property": ["HSE06 single point with band energies (32 atoms, 24 k-points, bands at 8 k-points, spin-polarised): 44 s on 16 vCPUs (Intel Xeon 6975P-C).", "r²SCAN single point with independent-particle optics (32 atoms, 150 k-points, 75-point k-mesh for the optics, 158 bands, k·p interpolation between the k-points, spin-polarised): 97 s on 16 vCPUs (Intel Xeon).", "r²SCAN single point with independent-particle optics (32 atoms, 150 k-points, 1 k-point for the optics, 38 empty bands, spin-polarised): 61 s on 16 vCPUs (Intel Xeon).", "Together these used 54 vCPU-minutes."]}}